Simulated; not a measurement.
{"formula": "Fe3Sn2Ge", "space_group": "P6/mmm", "property": "optical response and colour of a metal", "method": {"name": "r²SCAN", "program": "dft", "known_error": "In our tests on 21 metals, its reflectance near 633 nm missed the measured one by 4 percentage points in the median, but by 19 to 28 in copper, TiN and AuAl₂, and in an earlier test by 38 in VN."}, "notes": ["The spectrum is that of independent particles, without local fields or spin–orbit coupling. The free electrons' damping isn't calculated, but taken as 0.1 eV. The transitions between bands are smeared by 0.1 eV, and their lifetimes, which would smooth peaks and dips, are left out.", "A reflectance is a flat surface's at normal incidence, and the colour is that of its mirror reflection in daylight. They and ε are means over polarisations. The film is free-standing and has that mean ε, and the sunlight is AM1.5G. The sphere is far smaller than the wavelength, and a value for a range is a mean over photon energy.", "These are the figures of the magnetic order that is given, and can change much with that order. The plasma energy and colour can be far off if the moments are false.", "The lowest plasmon is taken as the first energy at which ε₁ rises through zero with an ε₂ under 2, or under 5 if that zero is sharp. The strongest peak of energy loss can lie far higher. Over 8 eV ε₁ often grazes zero, so the plasmon can be many eV wide, and another zero could have counted. Its energy hasn't been tested against measurement.", "The remaining notes are on the crystal's structure and ground state.", "r²SCAN puts the magnetic metals Cr, Fe and Co too low in energy beside many of their compounds, so one that has been made can seem unstable, most of all where that element is among its competing phases. r²SCAN puts grey tin, the reference for Sn, about 0.1 eV per atom too far below white tin, the metal (against the real difference in Mehl et al., arXiv:2010.07168). So a metal's formation energy can be about 0.1 eV too high for each Sn atom, as our fit to measured intermetallics also finds, with a wide scatter. That changes its energy above the hull only where elemental Sn is a competing phase.", "r²SCAN can give a metal moments that are too large, or that the real one lacks, and can choose the wrong order."], "values": {"unscreened_plasma_energy_of_free_electrons_eV": 4.54, "least_unscreened_plasma_energy_over_polarisations_eV": 4.13, "polarisation_of_plasmon_and_onset": "along c", "lowest_plasmon_eV": 15.74, "interband_onset_eV": null, "reflectance_percent": {"450 nm": 48, "550 nm": 53, "633 nm": 52, "650 nm": 52}, "permittivity_at_633_nm": {"ε1": -1.3, "ε2": 16}, "interband_ε2": {"0.5 eV": 88, "0.75 eV": 54, "1 eV": 39, "1.25 eV": 27, "1.5 eV": 18, "2 eV": 16, "3 eV": 9.3, "5 eV": 12}, "plasmonic_quality_−ε1/ε2_at_633_nm": 0.09, "colour_CIELAB": {"L*": 78, "a*": -2, "b*": 4, "C*": 5}, "sunlight_absorbed_by_an_opaque_piece_percent": 39, "daylight_through_a_10_nm_film_percent": 28, "width_of_hyperbolic_range_eV": 0.0, "absorption_of_a_small_sphere_in_water_um2_per_um3": {"400 to 700 nm": 20, "700 to 1350 nm": 5.7}, "mean_interband_ε2_from_800_to_2500_nm": 41}, "structure": {"cell": {"a": 5.122, "c": 4.573}, "sites": [["Fe", "3f", 0.5, 0, 0], ["Sn", "2d", "1/3", "2/3", 0.5], ["Ge", "1a", 0, 0, 0]], "relaxed_in": "r²SCAN", "starting_structure": "a calculated one from the Open Quantum Materials Database"}, "ground_state": {"method": "r²SCAN", "program": "dft", "energy_above_hull_meV_per_atom": 117, "magnetic_order": "ferromagnetic"}, "notes_on_the_results": {"notes": ["The free electrons' plasma energy is 4.54 eV (4.1 across c and 5.3 along c). The plasmon is given for light polarised along c, where the crystal conducts best. That polarisation's ε₁ first rises through zero at 3.64 eV, but with an ε₂ of 6.2 that is too damped to count as a plasmon. The lowest zero that is sharp, or has little loss, is the plasmon at 15.74 eV.", "Up to 8 eV, the mean ε₂ of the transitions between bands has a local peak of 13 at 5.1 eV. For light polarised along c, the ε₂ of the transitions between bands is already over 1 at 0.3 eV, the lowest energy that is looked at, so no onset is given. A clear window, in which it stays under 1 just above the plasmon, is looked for only where the plasmon lies under 5 eV.", "At 633 nm, by axis, ε is 1.5 + 16i across c and −7.0 + 15i along c. Depending on the polarisation, it reflects 48% across c and 60% along c, a contrast of 12 points.", "The absorption of a small sphere of it in water has no strong, clear peak between 0.5 and 5 eV. The sphere's plasmon needs ε₁ near −3.5 and a small ε₂.", "From 2.84 eV to 3.63 eV, ε₁ is negative for one polarisation and positive for another, and that is the widest of several such stretches. But to count as hyperbolic it has to be larger in size than ε₂ in both, and no such range is 0.05 eV wide. Within that stretch it comes nearest at 3.36 eV, where ε is 3.1 + 9.8i across c and −2.1 + 6.8i along c."]}, "run_times": {"this_property": ["r²SCAN single point with independent-particle optics (6 atoms, 1,200 k-points, 99 bands, k·p interpolation between the k-points, spin-polarised): 2.4 min on 4 vCPUs (AMD EPYC)."]}}